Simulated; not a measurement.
{"formula": "Dy2Co2Al", "space_group": "Immm", "property": "electric field gradients and quadrupole couplings", "method": {"name": "r²SCAN", "program": "our DFT code", "known_error": "In our tests on 74 crystals, none a known magnet or with a U, 83 quadrupole couplings lay typically 10% from the measured ones, but small ones can be far off, and in four salts with nearly degenerate d orbitals Fe's Mössbauer splittings were mostly 1.6 to 3 times too large."}, "notes": ["The gradients are for atoms at rest. Vzz is the tensor's principal value of largest size. A coupling is the size of eQVzz/h, for the isotope's tabulated quadrupole moment Q (Stone, IAEA, INDC(NDS)-0833, 2021).", "The gradients are those of the magnetic state, whose order, uneven filling of the orbitals or slight distortion can give a site a gradient or an asymmetry that the structure's symmetry forbids. Where it makes a site's atoms differ, the largest is given. An NQR line leaves out the hyperfine field of that order, which would split it.", "In our tests on five metals of lanthanides with 4f in the core, each relaxed in both codes, our DFT code's and VASP's gradients at atoms other than the lanthanide and Pt differed by up to a quarter, and small ones and their asymmetries by more.", "Any hyperfine field from the 4f moments of Dy is left out.", "The remaining notes are on the crystal's structure and ground state.", "Dy is calculated as trivalent, with its 4f electrons held in the core, so their moment and levels are left out. Its PAW file is pslibrary's, regenerated with an added f projector that was set by agreement with VASP.", "r²SCAN puts the magnetic metals Cr, Fe and Co too low in energy beside many of their compounds, so one that has been made can seem unstable, most of all where that element is among its competing phases.", "r²SCAN can give a metal moments that are too large, or that the real one lacks, and can choose the wrong order."], "caution": "Some of these results are doubtful; see the notes after them.", "structure": {"cell": {"a": 4.111, "b": 5.319, "c": 8.46}, "sites": [["Dy", "4i", 0, 0, 0.2949], ["Co", "4g", 0, 0.2868, 0], ["Al", "2b", 0, 0.5, 0.5]], "relaxed_in": "r²SCAN", "starting_structure": "a calculated one from the Materials Project"}, "values": {"sites": {"Dy": {"Vzz_1e21_V_per_m2": null}, "Co": {"Vzz_1e21_V_per_m2": 1.2, "asymmetry": 0.58, "isotope": "59Co", "quadrupole_coupling_size_MHz": 12.2, "highest_NQR_line_MHz": 2.52}, "Al": {"Vzz_1e21_V_per_m2": 2.44, "asymmetry": 0.78, "Vzz_axis": "along c", "isotope": "27Al", "quadrupole_coupling_size_MHz": 8.67, "highest_NQR_line_MHz": 2.38}}}, "ground_state": {"method": "r²SCAN", "program": "our DFT code", "energy_above_hull_meV_per_atom": 6, "magnetic_order_without_4f_moments": "antiferromagnetic"}, "notes_on_the_results": {"notes": ["In 10²¹ V/m², Vzz comes out as −13.2 (asymmetry 0.92) at Dy. That isn't given as a value, since the 4f electrons are frozen as a round shell, which leaves out their own gradient.", "By Löwdin's projections, Al's p orbital along the axis of Vzz holds 0.81 electrons, and the two across it 0.88 each on average. These counts move charge from anions to cations, so they compare only between sites with like neighbours, and to about 0.03 electron. In our tests an imbalance of under 0.2 electron followed the gradient poorly.", "At Co, a coarser mesh of k-points may change the gradient by up to a quarter, or by 0.04 × 10²¹ V/m² where it is small.", "Where the asymmetry is near 1, Vzz's sign and axis say little.", "The remaining notes are on the crystal's structure and ground state.", "In its magnetic order, a distortion strains the crystal by up to 0.3% and shifts atoms by up to 0.02 Å, which is averaged out in the structure that is given."]}, "run_times": {"this_property": ["Our DFT code, r²SCAN single point with electric field gradients, 2 runs (10 atoms, spin-polarised): 56 s (1,024 k-points) and 1.7 min (2,250 k-points) on 16 vCPUs (AMD EPYC).", "Our DFT code, r²SCAN single point (10 atoms, 576 k-points, spin-polarised): 43 s on 16 vCPUs (AMD EPYC).", "Together these used 54 vCPU-minutes."]}}